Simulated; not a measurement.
{"formula": "NaBaIrH6", "space_group": "F-43m", "property": "Raman spectrum", "method": {"name": "harmonic modes at Γ, from force constants, Born charges and Raman tensors by perturbation theory in r²SCAN, with Placzek's formula for a powder's areas at 532 nm and 300 K, off resonance", "program": "The DFT code, with our own scripts for the modes, their symmetries and their areas", "known_error": "In our tests on 40 insulators, half of 110 measured Raman lines were met within 1.4%, and nine in ten within 7%; the line of largest area was the one that is measured strongest in 8 of 10 crystals (whose spectra we took from memory), and no efficiency was set against a measured one."}, "notes": ["Strongest means of largest area. Widths aren't calculated, and a narrow line may stand taller.", "Only a few kinds of bond are examined in naming a mode's motion, so it may also stretch others.", "Polar modes are given at their transverse frequencies, with only the Raman area that is scattered within about 15 cm⁻¹ of those. Their longitudinal and oblique waves scatter at other frequencies, and are left out of the lines, the total and the shares.", "Stability away from Γ wasn't calculated.", "The values leave out spin–orbit coupling.", "The remaining notes are on the crystal's structure and ground state.", "The gap in r²SCAN is typically 20 to 30% too narrow, by our tests.", "With spin–orbit coupling a gap in r²SCAN is usually too narrow, so it needn't be nearer the real one than the gap without."], "caution": "Some of these results are doubtful; see the notes after them.", "structure": {"cell": {"a": 7.789}, "sites": [["Na", "4a", 0, 0, 0], ["Ba", "4b", 0.5, 0.5, 0.5], ["Ir", "4c", 0.25, 0.25, 0.25], ["H", "24g", 0.0351, 0.25, 0.25]], "relaxed_in": "r²SCAN", "starting_structure": "a calculated one from the Materials Project"}, "values": {"lines_allowed_by_symmetry": 7, "strongest_line_cm-1": 755, "strongest_line_percent_of_area": 34, "strongest_line_efficiency_1e-9_per_cm_per_sr": 390, "total_efficiency_1e-9_per_cm_per_sr": 1100, "lines": [{"frequency_cm-1": 102, "symmetry": "T2", "area_percent_of_strongest": "<1", "kinetic_energy_and_motion": "Na 68%, Ir 25%"}, {"frequency_cm-1": 124, "symmetry": "T2", "area_percent_of_strongest": 25, "kinetic_energy_and_motion": "Ba 54%, Na 26%, Ir 19%"}, {"frequency_cm-1": 755, "symmetry": "T2", "area_percent_of_strongest": 100, "kinetic_energy_and_motion": "H 99%; bends IrH₆ groups"}, {"frequency_cm-1": 939, "symmetry": "T2", "area_percent_of_strongest": 83, "kinetic_energy_and_motion": "H 99%; bends IrH₆ groups"}, {"frequency_cm-1": 1667, "symmetry": "T2", "area_percent_of_strongest": 3, "kinetic_energy_and_motion": "H 99%; stretches Ir–H antisymmetrically"}, {"frequency_cm-1": 2021, "symmetry": "E", "area_percent_of_strongest": 8, "kinetic_energy_and_motion": "H 100%; stretches Ir–H antisymmetrically"}, {"frequency_cm-1": 2038, "symmetry": "A1", "area_percent_of_strongest": 75, "kinetic_energy_and_motion": "H 100%; stretches Ir–H symmetrically"}], "optical_modes_by_where_symmetry_allows_them": {"Raman": "A1 + E", "Raman and infrared": "5T2", "neither Raman nor infrared": "2T1"}, "mean_electronic_permittivity": 3.47}, "ground_state": {"method": "r²SCAN", "program": "dft", "energy_above_hull_meV_per_atom": 0, "magnetic_order": "none"}, "notes_on_the_results": {"notes": ["The line at 939 cm⁻¹ is 83% as strong as the strongest, so a small error could make them change places."]}, "run_times": {"this_property": ["r²SCAN DFPT Γ-point phonons, permittivity and Born charges with their ground state (9 atoms, 4×4×4 k-mesh, further k-points of its own for the field's response): 16 s on 4 vCPUs (AMD EPYC).", "r²SCAN DFPT Raman tensors and χ⁽²⁾ with their ground state (9 atoms, 3×3×3 k-mesh, 4×4×4 k-mesh for the density and further k-points of its own for the field's response): 15 s on 16 vCPUs (AMD EPYC).", "Together these used 5.1 vCPU-minutes."]}}